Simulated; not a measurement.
{"formula": "Ba2CaPt7B2", "space_group": "R-3m", "property": "surface energy and work function", "of": {"face": "(1 0 -1 1)", "terminations": ["half a plane of Pt, with Ca at 0.31 Å beneath it as cut", "half a plane of Pt, with Ba at 0.36 Å beneath it as cut"]}, "method": {"name": "r²SCAN on a slab", "program": "dft", "known_error": "In our r²SCAN tests, work functions were 0.2 eV too low on average and up to 0.7 (37 faces of 16 crystals), and five elements' mean surface energies within 21% of measurement; compounds' are untested."}, "notes": ["The surface stress is rough: in our test on one face of a metal, it went from 0.8 to 1.9 N/m with the mesh and the thickness.", "The cut leaves half of one plane on each side, and a face that ends in a whole plane can have very different values.", "The slab's two sides differ, so its energy and stress are their means, and any pair of numbers is in the order of the terminations.", "The slab is bare and stoichiometric. A learned potential (PET-OMat) chose its cut and starting positions, from which r²SCAN relaxed it, with its middle held. A reconstruction may have been missed, and no other thickness was tried.", "The values leave out spin–orbit coupling."], "values": {"mean_surface_energy_J_per_m2": 1.27, "work_function_eV": [3.14, 2.65], "mean_tensile_surface_stress_averaged_over_directions_N_per_m": 2.3, "outer_atoms_move_out_from_slab_middle_A": [{"Pt": -0.1}, {"Pt": -0.2}]}, "structure": {"cell": {"a": 5.596, "c": 23.697}, "sites": [["Ba", "6c", 0, 0, 0.1424], ["Ca", "3a", 0, 0, 0], ["Pt", "3b", 0, 0, 0.5], ["Pt", "18h", 0.1647, 0.8353, 0.3953], ["B", "6c", 0, 0, 0.3306]], "relaxed_in": "r²SCAN", "starting_structure": "a calculated one from the Open Quantum Materials Database", "slab": {"atoms": 72, "thickness_A": 14.2, "surface_cell": {"a": 8.53, "b": 11.19, "gamma": 70.9}}}, "ground_state": {"method": "r²SCAN", "program": "dft", "energy_above_hull_meV_per_atom": 0, "magnetic_order": "none"}, "notes_on_the_results": {"notes": ["The cut breaks 18.8 Ba–Pt (3.28 to 3.46 Å), 11.1 Ca–Pt (3.16 Å), 11.1 Pt–Pt (2.76 to 2.95 Å), 6.6 Ca–B (3.23 Å), 4.4 Ba–Ba (3.43 Å), 4.4 Pt–B (2.16 to 2.21 Å) and 2.2 Ba–Ca (3.38 Å) bonds per nm², for the two new faces together.", "Another cut of this face gives 1.31 J/m², as the mean of its two sides.", "Another cut of this face gives 1.28 J/m²."]}, "run_times": {"this_property": ["The learned potential PET-OMat, first guess at the structure, which DFT may not use (12 atoms): 11 s on 4 vCPUs (AMD EPYC).", "The learned potential PET-OMat, screening and relaxations of candidate slabs, 3 runs (at most 112 atoms): from 64 s (1 face) to 6.0 min (13 faces) on 16 vCPUs (AMD EPYC), summing to 8.3 min.", "r²SCAN relaxation in a fixed cell, 6 runs (cell with vacuum): from 34 s (24 atoms, 49 k-points, 6 steps) to 4.8 min (72 atoms, 20 k-points, 5 steps) on 16 vCPUs, summing to 13 min.", "r²SCAN single point, 11 runs: from 19 s (24 atoms, 100 k-points, cell with vacuum) to 6.3 min (72 atoms, 35 k-points, cell with vacuum) on 16 vCPUs, summing to 25 min.", "Together these used 12 vCPU-hours.", "These runs were for 6 cuts of its faces together."]}}